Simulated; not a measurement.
{"formula": "UCl4F", "space_group": "I4/m", "property": "orbital make-up of the electronic states", "method": {"name": "r²SCAN+rVV10, with Löwdin's projections of the states", "program": "our DFT code", "known_error": "In our tests on 61 crystals, our DFT code and VASP agreed within 0.05 eV on a centre and 1 point on a share nine times in ten, but another choice of orbitals often changes a share by 10 to 60% of itself, and typically moves a centre by 0.1 eV, or by 0.3 for an early metal's d and 0.7 for a metal's p."}, "notes": ["Our DFT code projects the states on free atoms' orbitals, made orthogonal by Löwdin's method, and our own script averages over energy, so counts and shares are approximate.", "A shell's centre is the mean energy of the middle 80% of its filled states, over all its element's atoms, and its marks are the means around their 10% and 90% points. Its count includes its share of the bonds, so a formally empty shell has one too.", "What a shell has below the lowest energy that is counted, as in the 2s bands of N, O and F, is left out, so its count can be short.", "Energies are from the valence-band top, and states are counted down to −12 eV. A shell may have gaps between its marks, so its centre is a mean and needn't be a level. Weight in a distant band can pull a mark far out, and the centre too.", "In reality the 5f states of U are much changed by spin–orbit coupling and by correlation, which are left out, so their figures are only a rough guide.", "The shares of the highest filled and the lowest empty state are means over any states that are degenerate with them. Those within 0.3 eV can differ, since a flatter band nearby can outweigh that state.", "The rest of the states lies in shells that aren't named, such as most elements' outer s, or in no orbital, as between the atoms. Most metals' empty p shells aren't projected on, so their neighbours' counts and shares take in part of that weight.", "The d shell of U is wide enough to take in part of the neighbours' states, so its weight in the filled states can be too high.", "The remaining notes are on the crystal's structure and ground state.", "A partly filled 5f shell has several states in r²SCAN, and a calculation can end in one that is up to 0.1 eV per atom above the lowest, with another gap and another ranking of the magnetic orders. In our tests against measurement, r²SCAN bound uranium's fluorides and chlorides too strongly, by 0.06 to 0.24 eV per atom, and most at its highest valences.", "The ground state's moments on uranium are the spins alone, without the orbital moments that spin–orbit coupling brings. The real moments on uranium, and their order, may be quite different, or they may vanish.", "r²SCAN puts the filled 5f levels of uranium too high and the empty ones too low, so the real gap may be much wider than r²SCAN's, as it was by 1.5 to 2 eV in our tests of three dioxides.", "With spin–orbit coupling a gap in r²SCAN+rVV10 is usually too narrow, so it needn't be nearer the real one than the gap without.", "r²SCAN+rVV10 can choose the wrong magnetic order, or give one to a crystal that really has none."], "structure": {"cell": {"a": 8.57, "c": 4.469}, "sites": [["U", "2a", 0, 0, 0], ["Cl", "8h", 0.0776, 0.278, 0], ["F", "2b", 0, 0, 0.5]], "relaxed_in": "r²SCAN+rVV10", "starting_structure": "a calculated one from the Alexandria database"}, "values": {"filled_shells": {"U 6d": {"electrons_per_atom": 1.7, "centre_eV": -3.24, "lower_mark_eV": -5.8, "upper_mark_eV": -1.6}, "U 5f": {"electrons_per_atom": 2.7, "centre_eV": -1.13, "lower_mark_eV": -3.5, "upper_mark_eV": 0.0}, "Cl 3p": {"electrons_per_atom": 5.1, "centre_eV": -1.98, "lower_mark_eV": -3.3, "upper_mark_eV": -1.1}, "F 2p": {"electrons_per_atom": 5.4, "centre_eV": -5.43, "lower_mark_eV": -6.6, "upper_mark_eV": -4.9}}, "shares_within_0.3_eV_of_the_valence_band_top_percent": {"U 5f": 99}, "shares_within_0.3_eV_of_the_conduction_band_bottom_percent": {"U 5f": 88, "Cl 3p": 9, "F 2p": 2, "the rest": 2}, "shares_of_the_highest_filled_state_percent": {"U 5f": 99}, "shares_of_the_lowest_empty_state_percent": {"U 5f": 88, "Cl 3p": 7, "F 2p": 2, "the rest": 3}}, "ground_state": {"method": "r²SCAN+rVV10", "program": "our DFT code", "energy_above_hull_meV_per_atom": 3, "magnetic_order": "antiferromagnetic"}, "run_times": {"this_property": ["Our DFT code, r²SCAN+rVV10 single point with density of states (12 atoms, 4×4×4 k-mesh, 567-point k-mesh for the density of states, spin-polarised): 71 s on 16 vCPUs (AMD EPYC)."]}}